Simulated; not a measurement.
{"formula": "Sc2NiAl", "space_group": "Pmm2", "property": "electric field gradients and quadrupole couplings", "method": {"name": "r²SCAN", "program": "our DFT code", "known_error": "In our tests on 74 crystals, 83 quadrupole couplings of various elements lay typically 10% from the measured ones, and within 25% four times in five, though small ones can be far off."}, "notes": ["The gradients are for atoms at rest. Vzz is the tensor's principal value of largest size. A coupling is the size of eQVzz/h, for the isotope's tabulated quadrupole moment Q (Stone, IAEA, INDC(NDS)-0833, 2021). A site's number counts its element's sites in the structure's order.", "The gradient at Ni is less sure than the known error says. In our repeats of gradients over 0.3 × 10²¹ V/m² that passed our other checks, our DFT code's and VASP's sizes differed by over a quarter at 17 of 48 sites of Ni and 12 of 44 of Ir, against 4% of all others."], "caution": "Some of these results are doubtful; see the notes after them.", "values": {"sites": {"Sc1": {"Vzz_1e21_V_per_m2": 1.33, "asymmetry": 0.55, "isotope": "45Sc", "quadrupole_coupling_size_MHz": 7.05, "highest_NQR_line_MHz": 1.46}, "Sc2": {"Vzz_1e21_V_per_m2": 0.69, "asymmetry": 0.27, "isotope": "45Sc", "quadrupole_coupling_size_MHz": 3.65, "highest_NQR_line_MHz": 0.776}, "Ni": {"Vzz_1e21_V_per_m2": 2.9, "asymmetry": 0.99, "isotope": "61Ni", "quadrupole_coupling_size_MHz": 11.4, "highest_NQR_line_MHz": 6.53}, "Al": {"Vzz_1e21_V_per_m2": 1.16, "asymmetry": 0.25, "Vzz_axis": "along a", "isotope": "27Al", "quadrupole_coupling_size_MHz": 4.12, "highest_NQR_line_MHz": 1.22}}}, "structure": {"cell": {"a": 3.259, "b": 4.531, "c": 4.801}, "sites": [["Sc", "1a", 0, 0, 0], ["Sc", "1b", 0, 0.5, 0.4476], ["Ni", "1c", 0.5, 0, 0.5704], ["Al", "1d", 0.5, 0.5, 0.9204]], "relaxed_in": "r²SCAN", "starting_structure": "a calculated one from the Alexandria database"}, "ground_state": {"method": "r²SCAN", "program": "our DFT code", "energy_above_hull_meV_per_atom": 90, "magnetic_order": "none"}, "notes_on_the_results": {"notes": ["By Löwdin's projections, Al's p orbital along the axis of Vzz holds 0.81 electrons, and the two across it 0.99 each on average. These counts move charge from anions to cations, so they compare only between sites with like neighbours, and to about 0.03 electron. In our tests an imbalance of under 0.2 electron followed the gradient poorly.", "At Sc1, Sc2 and Ni, a coarser mesh of k-points may change the gradient by up to a quarter, or by 0.04 × 10²¹ V/m² where it is small.", "Where the asymmetry is near 1, Vzz's sign and axis say little.", "The remaining notes are on the crystal's structure and ground state.", "Another structure of this formula, one from Alexandria in space group P4/mmm, lies 46 meV per atom below the crystal."]}, "run_times": {"this_property": ["Our DFT code, r²SCAN single point with electric field gradients, 2 runs (4 atoms): 30 s (5,616 k-points) and 57 s (14,076 k-points) on 16 vCPUs (Intel Xeon).", "Our DFT code, r²SCAN single point (4 atoms, 2,970 k-points): 53 s on 4 vCPUs (Intel Xeon).", "Together these used 27 vCPU-minutes."]}}